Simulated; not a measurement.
{"formula": "RbNbSe3", "space_group": "Cmc2_1", "property": "orbital make-up of the electronic states", "method": {"name": "r²SCAN+rVV10, with Löwdin's projections of the states", "program": "our DFT code", "known_error": "In our tests on 61 crystals, our DFT code and VASP agreed within 0.05 eV on a centre and 1 point on a share nine times in ten, but another choice of orbitals often changes a share by 10 to 60% of itself, and typically moves a centre by 0.1 eV, or by 0.3 for an early metal's d and 0.7 for a metal's p."}, "notes": ["Our DFT code projects the states on free atoms' orbitals, made orthogonal by Löwdin's method, and our own script averages over energy, so counts and shares are approximate.", "A shell's centre is the mean energy of the middle 80% of its filled states, over all its element's atoms, and its marks are the means around their 10% and 90% points. Its count includes its share of the bonds, so a formally empty shell has one too.", "Energies are from the Fermi level, and states are counted down to −17 eV. A shell may have gaps between its marks, so its centre is a mean and needn't be a level. Weight in a distant band can pull a mark far out, and the centre too.", "Densities of states are of both spins, and are converged to about 5%, except beside narrow peaks and in dips. Those at the Fermi level are averaged over about 0.1 eV, so beside a steep edge they take in its tail.", "The empty d shell of Rb isn't projected on, though those of Ca, Sr and Ba are. So the other atoms' figures take in part of that weight, and can read up to about a fifth higher than they would beside one of those three.", "The rest of the states lies in shells that aren't named, such as most elements' outer s, or in no orbital, as between the atoms. Most metals' empty p shells aren't projected on, so their neighbours' counts and shares take in part of that weight.", "These states are calculated without spin–orbit coupling, which would split Rb 4p and Se 4p."], "caution": "The crystal's structure or ground state is in some doubt; see the notes after the results.", "structure": {"cell": {"a": 7.359, "b": 12.558, "c": 6.131}, "sites": [["Rb", "4a", 0, 0.1572, 0], ["Nb", "4a", 0, 0.4694, 0.2246], ["Se", "4a", 0, 0.3398, 0.5291], ["Se", "8b", 0.2453, 0.4109, -0.0094]], "relaxed_in": "r²SCAN+rVV10", "starting_structure": "a calculated one from the Open Quantum Materials Database"}, "values": {"filled_shells": {"Rb 4p": {"electrons_per_atom": 6.0, "centre_eV": -10.97, "lower_mark_eV": -11.0, "upper_mark_eV": -10.9}, "Nb 4d": {"electrons_per_atom": 3.9, "centre_eV": null, "lower_mark_eV": null, "upper_mark_eV": -1.4}, "Se 4p": {"electrons_per_atom": 4.5, "centre_eV": -2.61, "lower_mark_eV": -4.2, "upper_mark_eV": -0.9}}, "states_at_the_fermi_level_per_eV_per_atom": 0.076, "mean_states_per_eV_per_atom_in_ranges_from_the_fermi_level": {"−1.5 to 0 eV": 0.49, "−0.3 to 0 eV": 0.064, "0 to 0.3 eV": 0.15, "0 to 1.5 eV": 0.48}, "shares_at_the_fermi_level_percent": {"Se 4p": 69, "Nb 4d": 27, "the rest": 3}, "states_at_the_fermi_level_per_eV_per_atom_of_its_element": {"Nb 4d": 0.1, "Se 4p": 0.088}}, "ground_state": {"method": "r²SCAN+rVV10", "program": "our DFT code", "energy_above_hull_meV_per_atom": 5, "magnetic_order": "none"}, "notes_on_the_results": {"notes": ["Part of Nb 4d lies far down, among the s bands, which pull its lower mark down to −8.5 eV, and can pull its centre too, which comes out at −3.29 eV, so neither is given as a value.", "Within 1.5 eV of the Fermi level the density of states, per eV and atom and averaged over about 0.1 eV, is highest (1.56) at +1.30 eV. Within 1.5 eV of the Fermi level it is lowest (0.055) at −0.05 eV.", "The remaining notes are on the crystal's structure and ground state.", "The crystal's relaxation moved far from the starting structure.", "The ground state's bands, in r²SCAN+rVV10, touch or overlap only slightly, and that functional can close a real gap."]}, "run_times": {"this_property": ["Our DFT code, r²SCAN+rVV10 single point with density of states (10 atoms, 6×6×6 k-mesh, 11×11×11 k-mesh for the density of states): 52 s on 16 vCPUs (Intel Xeon)."]}}